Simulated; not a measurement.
{"formula": "Hf2AsPS2", "space_group": "Imm2", "property": "plasma frequency and Fermi velocity", "method": {"name": "r²SCAN", "program": "The DFT code and BoltzTraP2 26.3.1", "known_error": "In our tests on 28 metals, its plasma frequencies missed the measured ones by 13% in the median and were mostly too high, most of all in the magnets Fe and FeSn, at 1.7 and 2.6 times the measured."}, "notes": ["BoltzTraP2 interpolated the bands from 2155 irreducible k-points. The sums over the Fermi surface are at 300 K, without spin–orbit coupling. The plasma frequency is Drude's, unscreened. All electrons are taken to have one mean free path λ, which isn't calculated. Correlations that make electrons heavier are left out."], "structure": {"cell": {"a": 3.576, "b": 12.307, "c": 4.982}, "sites": [["Hf", "4d", 0, 0.3643, 0], ["As", "2a", 0, 0, 0.2187], ["P", "2a", 0, 0, 0.7529], ["S", "4d", 0, 0.2867, 0.5005]], "relaxed_in": "r²SCAN", "starting_structure": "a calculated one from the Open Quantum Materials Database"}, "values": {"plasma_frequency_eV": 1.73, "rms_fermi_velocity_1e5_m_per_s": 3.72, "resistivity_times_mean_free_path_1e-16_ohm_m2": 67.2, "lowest_plasma_frequency_eV": 0.77, "highest_plasma_frequency_eV": 2.73, "resistivity_times_mean_free_path_along_best_axis_1e-16_ohm_m2": 28.9, "resistivity_times_mean_free_path_along_worst_axis_1e-16_ohm_m2": 255}, "ground_state": {"method": "r²SCAN", "program": "dft", "energy_above_hull_meV_per_atom": 1, "magnetic_order": "none"}, "notes_on_the_results": {"notes": ["The plasma frequency is 2.73 eV along a, 0.97 along c and 0.77 along b, with a root mean square of 1.73. On their own k-mesh, these sums have 0.15 states per eV and atom at the Fermi level.", "The resistivity times λ is 28.9 × 10⁻¹⁶ Ω m² along a, 163 along c and 255 along b, with a harmonic mean of 67.2."]}, "run_times": {"this_property": ["r²SCAN single point with band energies (6 atoms, 384 k-points, bands at 149 k-points): 22 s on 4 vCPUs (AMD EPYC).", "r²SCAN single point with band energies, 6 runs (6 atoms, 384 k-points): from 11 s (bands at 306 k-points) to 38 s (bands at 2,155 k-points) on 16 vCPUs (AMD EPYC), summing to 1.8 min.", "BoltzTraP2, band interpolation and Boltzmann transport, 4 runs (6 atoms, 4 bands): from 4 s (149 irreducible k-points) to 29 s (2,155 irreducible k-points) on 4 vCPUs (AMD EPYC), summing to 42 s.", "Together these used 33 vCPU-minutes."]}}